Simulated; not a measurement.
{"formula": "RbCu2ZrCl8", "space_group": "P-1", "property": "magnetic ground state among collinear orders", "method": {"name": "r²SCAN+U+rVV10 (U = 3 eV on Cu)", "program": "dft", "known_error": "It can choose the wrong order, or give one to a crystal that really has none, and on three antiferromagnets of divalent Cu in our tests, r²SCAN with a U made the strongest coupling 1.3 to 1.9 times the measured one. Its competing phases and elements may have used any of our builds. Put on one zero, their energies agreed within 0.13 meV per atom in nine of ten, but about one magnetic run in fifty ended in another state."}, "notes": ["The moments are spins alone, and a site's is that within a sphere whose radius is about 0.4 of its atom's shortest bond.", "A label such as Cl4 counts that element's sites, in the structure's order.", "In our tests on five chlorides and bromides, the gap in r²SCAN with a U was up to 1.5 eV too narrow."], "caution": "Some of these results are doubtful; see the notes after them.", "structure": {"cell": {"a": 6.098, "b": 6.56, "c": 8.318, "alpha": 75.39, "beta": 79.84, "gamma": 85.08}, "sites": [["Rb", "1a", 0, 0, 0], ["Cu", "2i", 0.4821, 0.5229, 0.818], ["Zr", "1g", 0, 0.5, 0.5], ["Cl", "2i", 0.0906, 0.5255, 0.7779], ["Cl", "2i", 0.1674, 0.834, 0.3621], ["Cl", "2i", 0.363, 0.303, 0.4429], ["Cl", "2i", 0.4821, 0.2387, 0.0298]], "relaxed_in": "r²SCAN+U+rVV10 (U = 3 eV on Cu)", "starting_structure": "a calculated one from the Alexandria database"}, "values": {"magnetic_order": "antiferromagnetic", "kind_of_order_is_decided_in_this_method": true, "net_moment_μB_per_formula_unit": 0.0, "site_moments_μB": {"Cu": [0.32, -0.32], "Cl4": [0.09, -0.09]}, "list_of_orders": [{"order": "the ground state's order (spins opposed in none of the Cu–Cu pairs at 3.01 Å, none at 5.34 Å, all at 6.10 Å and all at 6.56 Å)", "energy_meV_per_magnetic_atom": -7.8}, {"order": "spins opposed in none of the Cu–Cu pairs at 3.01 Å, all at 5.34 Å, all at 6.10 Å and all at 6.56 Å", "energy_meV_per_magnetic_atom": -7.8}, {"order": "spins opposed in none of the Cu–Cu pairs at 3.01 Å, none at 5.34 Å, none at 6.10 Å and all at 6.56 Å", "energy_meV_per_magnetic_atom": -7.7}, {"order": "spins opposed in none of the Cu–Cu pairs at 3.01 Å, all at 5.34 Å, none at 6.10 Å and all at 6.56 Å", "energy_meV_per_magnetic_atom": -7.6}, {"order": "parallel spins", "energy_meV_per_magnetic_atom": 0}, {"order": "spins opposed in all of the Cu–Cu pairs at 3.01 Å, all at 5.34 Å, none at 6.10 Å and none at 6.56 Å", "energy_meV_per_magnetic_atom": 63}]}, "ground_state": {"method": "r²SCAN+U+rVV10", "program": "dft", "energy_above_hull_meV_per_atom": 48}, "notes_on_the_results": {"notes": ["By their coarse meshes of k-points, the list's energies can be several meV off.", "Spins are parallel out to 5.34 Å, and opposed in all of the Cu–Cu pairs at 6.10 Å and in all at 6.12 Å. The spins form alternating (110) layers, 4.5 Å apart.", "This is the lowest state found from 22 collinear starts. The list's distances and energies, per Cu, are from rougher runs with fewer k-points, on the structure relaxed from parallel spins. With the full k-points, and relaxed only where that promised a gain, this state lies 7.9 meV per Cu below parallel spins. Relaxing this order promised next to no gain, so its structure is the one to which the parallel start relaxed. The list leaves out further states, from −0.2 up. In the list, the state at +63 is a metal.", "The electrons with a U may settle in several states, and this is the lowest that a search found in this cell."]}}